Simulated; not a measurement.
{"formula": "VRhAs", "space_group": "Pnma", "property": "electronic permittivity and Born charges", "method": {"name": "HSE06 perturbation theory, with the ions held, on the structure from r²SCAN, in its magnetic order", "program": "dft", "known_error": "In our tests of HSE06 on 15 magnetic insulators, beside four in which it gave no value or didn't finish, the electronic permittivity was typically 6% from the measured one, and no crystal's mean error was much over 10%, except in two compounds of Eu, whose values were 20 and 51% too high."}, "notes": ["The structure's stability wasn't tested in HSE06.", "The remaining notes are on the crystal's structure and ground state.", "r²SCAN can choose the wrong magnetic order, or give one to a crystal that really has none."], "caution": "Some of these results are doubtful; see the notes after them.", "structure": {"cell": {"a": 6.254, "b": 3.879, "c": 7.267}, "sites": [["V", "4c", 0.0299, 0.25, 0.1787], ["Rh", "4c", 0.1461, 0.25, 0.5633], ["As", "4c", 0.2538, 0.25, 0.8781]], "relaxed_in": "r²SCAN", "starting_structure": "a calculated one from the Materials Project"}, "values": {"electronic_permittivity": null, "refractive_index": null, "principal_refractive_indices": null, "birefringence": null, "reflectance_below_the_gap": null, "electronic_polarisability_Å3_per_formula_unit": null, "electronic_permittivity_tensor": null, "born_charges_e": null}, "ground_state": {"method": "r²SCAN", "program": "dft", "energy_above_hull_meV_per_atom": 0, "magnetic_order": "antiferromagnetic"}, "notes_on_the_results": {"notes": ["The numbers that follow are only as calculated, and are too unsure to count as results. The response to a field didn't converge with the k-points of our usual mesh, and a run on a finer one gave no result.", "Electronic permittivity ε∞, with the ions held: 42.45 along a, 29.27 along b and 36.19 along c, with a mean of 35.97. Well below the gap and above the vibrations, the mean gives a refractive index of 5.998, and the birefringence is 1.105.", "Born charges in e, as means over directions: V −0.34 (principal values −1.23, +0.07 and +0.15), Rh −4.95 (principal values −6.22, −4.36 and −4.25), As +5.29 (principal values +4.08, +4.29 and +7.48).", "Where the gap without exact exchange is narrow or closed, as it is here, HSE06's electronic permittivity can be far off.", "The remaining notes are on the crystal's structure and ground state.", "Calculated moments can open a gap as narrow as this crystal's in one that is really a metal, as r²SCAN's do in TaSe₂, though a real gap may also be wider."]}, "run_times": {"this_property": ["HSE06 single point (12 atoms, 54 k-points, spin-polarised): 62 s on 16 vCPUs (AMD EPYC).", "HSE06 DFPT permittivity and Born charges with their ground state (12 atoms, 54 k-points, spin-polarised): 52 min on 32 vCPUs (AMD EPYC).", "PBEsol+U single point, 13 runs (12 atoms, spin-polarised): from 8 s (45 k-points, light settings) to 33 s (224 k-points) on 4 vCPUs (AMD EPYC), summing to 3.5 min.", "PBEsol+U search for the lowest filling of the orbitals, 2 runs (12 atoms, 16 k-points, spin-polarised, light settings): 9 to 13 s each on 4 vCPUs (AMD EPYC).", "PBEsol+U single point with band energies (12 atoms, 224 k-points, bands at 138 k-points, spin-polarised): 21 s on 16 vCPUs (AMD EPYC).", "PBEsol+U single point with band energies (12 atoms, 224 k-points, bands at 16 k-points, spin-polarised): 32 s on 4 vCPUs (AMD EPYC).", "HSE06 DFPT permittivity and Born charges with their ground state, unfinished (12 atoms, 250 k-points, spin-polarised): 10 h on 32 vCPUs (AMD EPYC).", "Together these used 349 vCPU-hours."]}}